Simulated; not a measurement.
{"material": "amorphous Hf₇₄Sr₂₆ oxide", "family": "amorphous high-κ oxides", "design": {"base": "Hf", "second": "Sr", "second_percent": 26, "third": null, "third_percent": 0, "fourth": null, "fourth_percent": 0, "nitrogen": 0}, "nominal_atomic_percent": {"Hf": 27.01, "O": 63.5, "Sr": 9.49}, "method": "One cell of this glass, which learned potentials quenched from the melt and DFT then relaxed. One cell's values scatter about the glass's. Springs kept the hot anions from pairing. So fast a quench leaves more disorder than a real glass has, and the composition may really crystallise or unmix. VASP then calculated the cells in r²SCAN+rVV10 at one k-point, without spin. A cell counts as relaxed if no force is over 0.15 eV/Å. A learned potential proposes how the ions follow a strain or a field, and directions in which it slides are pinned. That can leave one cell's modulus a fifth too high. The moduli are Voigt's averages, an upper bound. Neighbours are counted within 1.32 times the cation's usual distance to its three nearest anions, and their means are over the cations. The mean bond length averages each kind of bond's median. The formation energy is from the elements' crystals and molecules, whose runs had their own cutoff and k-meshes, with no correction. The electrons' responses are plain r²SCAN's. The spectrum is of independent electrons on a finer mesh, with the empty bands raised by HSE06's shift. Tauc's line is fitted where α is 30,000 to 200,000 per cm, and no gap is given where it ends well below the cells' lowest transitions. The index is at 633 nm, from ε∞ in a finite field, with that spectrum's dispersion.", "check_against_measurements": {"summary": "Against measurements on dense films and bulk glasses of oxides and oxynitrides, this method's mean error, and its root-mean-square error in a change, were: density 1% low and 5% (45 cases); Young's modulus 18% low and 21% (29 cases); index 1% high and 3% (34 cases); dielectric constant κ 3% low and 37% (76 cases); Tauc gap 13% low and 23% (31 cases, and 1 with no value). Over amorphous materials of all sorts, they were 1% high and 2% for 50 bond lengths, and 1% high and 13% for 53 coordination numbers. No formation energy or thermal conductivity was compared.", "properties": {"density": {"bar": "met", "least_change_taken_as_resolved": "12%"}, "Young's modulus": {"bar": "missed, with an error in a change of 21% (23% among films), against a bar of 11% and 64% for predicting no change", "least_change_taken_as_resolved": "26%"}, "refractive index": {"bar": "missed, with an error in a change of 4.1% among films, against a bar of 3.5% and 19% for predicting no change", "least_change_taken_as_resolved": "7%"}, "dielectric constant κ": {"bar": "missed, with an error in a change of 37% (45% among films), against a bar of 15% and 90% for predicting no change", "least_change_taken_as_resolved": "57%"}, "Tauc gap": {"bar": "missed, with an error in a change of 23%, against a bar of 9% and 39% for predicting no change", "least_change_taken_as_resolved": "26%"}, "mean bond length": {"bar": "missed, with an error in a change of 2.7% among films, against a bar of 2% and 22% for predicting no change", "least_change_taken_as_resolved": "4%"}, "mean coordination number": {"bar": "missed, with an error in a change of 13% (15% among films), against a bar of 10% and 69% for predicting no change", "least_change_taken_as_resolved": "17%"}}}, "atoms_in_the_cell": {"Hf": 27, "O": 63, "Sr": 9}, "density_g_per_cm3": 8.314, "youngs_modulus_gpa": 118.909, "mean_coordination": 6.611, "mean_bond_length_angstrom": 2.251, "formation_energy_ev_per_atom": -3.674, "bulk_modulus_gpa": 105.396, "shear_modulus_gpa": 45.317, "failures": [], "structure_from_the_learned_potential": {"cubic_cell_side_angstrom": 11.036, "positions_angstrom": {"Hf": [[3.69, 4.494, 10.678], [10.741, 0.522, 7.08], [7.17, 2.951, 0.244], [8.033, 0.479, 9.455], [8.158, 10.561, 5.327], [3.779, 1.89, 1.438], [1.276, 1.16, 10.157], [2.709, 10.013, 7.312], [10.358, 9.462, 2.864], [1.008, 6.137, 9.317], [1.071, 3.704, 1.398], [4.837, 6.291, 8.016], [3.032, 7.13, 5.607], [6.325, 6.335, 10.884], [4.602, 0.421, 9.502], [10.958, 8.133, 6.618], [6.76, 3.476, 3.65], [10.191, 3.507, 9.145], [0.871, 6.775, 3.219], [4.692, 1.242, 4.767], [10.72, 9.377, 10.01], [2.822, 9.878, 3.174], [8.84, 6.205, 8.201], [1.28, 1.456, 4.443], [5.368, 9.262, 5.473], [4.852, 6.93, 2.583], [6.915, 8.701, 8.7]], "O": [[3.053, 0.896, 3.235], [6.786, 0.928, 5.08], [7.621, 4.916, 0.293], [6.9, 9.56, 6.874], [0.756, 10.873, 3.29], [1.295, 8.553, 2.505], [0.736, 7.669, 10.625], [4.416, 6.108, 0.737], [5.413, 4.924, 9.467], [8.717, 0.693, 7.291], [10.487, 7.511, 8.476], [8.961, 4.304, 7.657], [10.202, 0.413, 10.088], [2.85, 9.104, 4.988], [9.448, 6.776, 6.338], [1.646, 4.938, 10.857], [8.42, 2.61, 9.618], [7.921, 7.185, 9.829], [10.884, 2.896, 10.999], [8.914, 10.764, 3.385], [0.364, 2.005, 8.365], [0.946, 3.189, 3.417], [10.075, 5.404, 9.839], [5.811, 5.164, 3.211], [0.11, 5.379, 2.078], [4.354, 0.251, 0.445], [3.733, 5.432, 6.465], [8.74, 9.567, 9.115], [10.676, 1.896, 5.56], [5.026, 7.434, 4.569], [1.9, 7.964, 7.205], [7.155, 9.079, 4.44], [7.926, 2.888, 2.093], [3.083, 5.998, 9.144], [5.212, 3.087, 0.404], [6.558, 7.477, 1.55], [6.873, 6.607, 7.485], [2.892, 6.408, 3.532], [5.478, 3.106, 5.279], [6.173, 1.465, 8.828], [4.423, 8.053, 6.931], [3.084, 3.863, 1.646], [2.922, 2.271, 5.38], [0.487, 9.886, 8.062], [7.617, 0.886, 0.371], [6.359, 10.202, 9.848], [0.651, 4.64, 7.943], [5.199, 2.132, 2.914], [3.908, 9.697, 8.909], [10.07, 9.757, 5.779], [9.989, 7.57, 3.373], [9.876, 9.347, 0.967], [4.348, 10.904, 6.356], [0.915, 6.726, 5.243], [5.364, 7.604, 9.554], [1.486, 0.154, 6.089], [8.114, 4.221, 4.835], [4.872, 10.37, 3.81], [1.696, 1.647, 1.087], [1.42, 10.288, 10.626], [2.694, 0.742, 8.556], [3.061, 2.615, 10.1], [3.997, 8.706, 2.008]], "Sr": [[3.116, 8.416, 10.779], [3.574, 4.172, 4.105], [2.584, 3.118, 7.613], [9.723, 1.204, 1.499], [10.394, 4.37, 5.56], [7.194, 2.721, 6.985], [6.451, 10.125, 1.834], [9.442, 6.643, 0.83], [7.534, 6.659, 4.853]]}}, "structure_relaxed_by_dft": {"cubic_cell_side_angstrom": 10.973, "positions_angstrom": {"Hf": [[3.701, 4.443, 10.622], [10.674, 0.528, 7.043], [7.157, 2.933, 0.25], [7.987, 0.485, 9.384], [8.097, 10.575, 5.302], [3.755, 1.863, 1.433], [1.25, 1.132, 10.088], [2.685, 9.931, 7.281], [10.28, 9.385, 2.846], [1.05, 6.132, 9.185], [1.042, 3.672, 1.354], [4.835, 6.257, 7.971], [2.999, 7.058, 5.593], [6.314, 6.288, 10.837], [4.533, 0.483, 9.478], [10.887, 8.099, 6.566], [6.745, 3.354, 3.708], [10.142, 3.519, 9.093], [0.866, 6.717, 3.193], [4.624, 1.253, 4.785], [10.655, 9.288, 9.927], [2.803, 9.82, 3.178], [8.788, 6.202, 8.152], [1.231, 1.446, 4.407], [5.323, 9.196, 5.444], [4.839, 6.844, 2.593], [6.854, 8.678, 8.633]], "O": [[3.002, 0.898, 3.24], [6.825, 1.088, 4.905], [7.636, 4.885, 0.295], [6.838, 9.59, 6.82], [0.728, 10.801, 3.246], [1.281, 8.494, 2.508], [0.782, 7.608, 10.549], [4.396, 6.044, 0.743], [5.441, 4.875, 9.406], [8.637, 0.709, 7.238], [10.412, 7.513, 8.435], [8.911, 4.303, 7.618], [10.148, 0.39, 9.966], [2.832, 9.05, 5.013], [9.39, 6.761, 6.286], [1.635, 4.764, 10.646], [8.376, 2.599, 9.534], [7.877, 7.169, 9.794], [10.763, 2.845, 10.942], [8.844, 10.69, 3.339], [0.369, 2.028, 8.299], [0.866, 3.18, 3.383], [10.052, 5.409, 9.762], [5.798, 5.079, 3.22], [0.142, 5.375, 1.979], [4.349, 0.203, 0.495], [3.716, 5.382, 6.441], [8.685, 9.505, 9.011], [10.533, 1.847, 5.496], [5.001, 7.362, 4.57], [1.867, 7.815, 7.252], [7.099, 9.067, 4.409], [7.896, 2.852, 2.116], [3.117, 5.939, 9.101], [5.212, 3.09, 0.454], [6.559, 7.396, 1.595], [6.84, 6.638, 7.433], [2.872, 6.353, 3.524], [5.387, 3.094, 5.353], [6.11, 1.518, 8.816], [4.367, 8.018, 6.92], [3.045, 3.84, 1.621], [2.848, 2.288, 5.351], [0.507, 9.815, 7.983], [7.6, 0.882, 0.376], [6.309, 10.188, 9.763], [0.65, 4.653, 7.817], [5.111, 2.167, 2.943], [3.872, 9.662, 8.872], [9.992, 9.724, 5.718], [9.897, 7.482, 3.344], [9.806, 9.267, 0.938], [4.336, 10.866, 6.343], [0.898, 6.704, 5.215], [5.334, 7.557, 9.521], [1.463, 0.155, 6.03], [8.072, 4.205, 4.857], [4.829, 10.334, 3.807], [1.67, 1.631, 1.072], [1.408, 10.21, 10.566], [2.637, 0.735, 8.482], [3.181, 2.454, 10.097], [3.978, 8.624, 2.049]], "Sr": [[3.143, 8.389, 10.744], [3.577, 4.134, 4.064], [2.608, 3.13, 7.569], [9.674, 1.199, 1.537], [10.347, 4.335, 5.527], [7.142, 2.776, 7.003], [6.458, 10.068, 1.878], [9.389, 6.609, 0.825], [7.574, 6.64, 4.673]]}}, "run_times": ["melt and quench on the learned potential PET-MAD-S 1.6 (with VASP's single points, to correct its pressure), 6 runs (99 to 101 atoms): 4,610 to 14,285 s each on 4 vCPUs (AMD EPYC, Intel Xeon).", "r²SCAN+rVV10 relaxation in VASP, 6 runs (99 to 101 atoms): 365 to 992 s each on 16 vCPUs (AMD EPYC, Intel Xeon).", "r²SCAN response to a field in VASP, 4 runs (99 to 101 atoms): 982 to 2,547 s each on 16 vCPUs (AMD EPYC, Intel Xeon).", "r²SCAN+rVV10 force constants in VASP, 4 runs (99 to 101 atoms): 506 to 1,277 s each on 16 vCPUs (AMD EPYC, Intel Xeon).", "r²SCAN+rVV10 elastic constants in VASP, 6 runs (99 to 101 atoms): 812 to 1,486 s each on 16 vCPUs (AMD EPYC, Intel Xeon).", "HSE06 levels in VASP, 4 runs (99 to 101 atoms): 282 to 430 s each on 16 vCPUs (AMD EPYC, Intel Xeon).", "r²SCAN optical spectrum in VASP, 4 runs (99 to 101 atoms): 776 to 1,278 s each on 16 vCPUs (AMD EPYC, Intel Xeon)."]}